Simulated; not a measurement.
{"formula": "PbGa2Br4", "space_group": "Cmmm", "property": "orbital make-up of the electronic states", "method": {"name": "r²SCAN+rVV10, with Löwdin's projections of the states", "program": "our DFT code", "known_error": "In our tests on 61 crystals, our DFT code and VASP agreed within 0.05 eV on a centre and 1 point on a share nine times in ten, but another choice of orbitals often changes a share by 10 to 60% of itself, and typically moves a centre by 0.1 eV, or by 0.3 for an early metal's d and 0.7 for a metal's p."}, "notes": ["Our DFT code projects the states on free atoms' orbitals, made orthogonal by Löwdin's method, and our own script averages over energy, so counts and shares are approximate.", "A shell's centre is the mean energy of the middle 80% of its filled states, over all its element's atoms, and its marks are the means around their 10% and 90% points. Its count includes its share of the bonds, so a formally empty shell has one too.", "Energies are from the valence-band top, and states are counted down to −17 eV. A shell may have gaps between its marks, so its centre is a mean and needn't be a level. Weight in a distant band can pull a mark far out, and the centre too.", "The shares of the highest filled and the lowest empty state are means over any states that are degenerate with them. Those within 0.3 eV can differ, since a flatter band nearby can outweigh that state.", "The rest of the states lies in shells that aren't named, such as most elements' outer s, or in no orbital, as between the atoms.", "These states are calculated without spin–orbit coupling, which would split Br 4p and Pb 6p.", "The remaining notes are on the crystal's structure and ground state.", "Without spin–orbit coupling, the gap in r²SCAN+rVV10 of a compound of Pb, Bi or Po can be far wider than the real one, as it is in PbTe and Bi₂Te₃.", "With spin–orbit coupling a gap in r²SCAN+rVV10 is usually too narrow, so it needn't be nearer the real one than the gap without."], "values": {"filled_shells": {"Pb 6s": {"electrons_per_atom": 2.0, "centre_eV": -8.03, "lower_mark_eV": -9.0, "upper_mark_eV": -2.1}, "Pb 6p": {"electrons_per_atom": 1.3, "centre_eV": null, "lower_mark_eV": null, "upper_mark_eV": -3.4}, "Ga 4s": {"electrons_per_atom": 1.9, "centre_eV": -3.95, "lower_mark_eV": -6.1, "upper_mark_eV": -1.0}, "Ga 4p": {"electrons_per_atom": 1.0, "centre_eV": null, "lower_mark_eV": null, "upper_mark_eV": -2.0}, "Br 4p": {"electrons_per_atom": 5.3, "centre_eV": -3.34, "lower_mark_eV": -5.1, "upper_mark_eV": -1.9}}, "shares_within_0.3_eV_of_the_valence_band_top_percent": {"Br 4p": 48, "Ga 4s": 47, "Ga 4p": 4, "the rest": 1}, "shares_within_0.3_eV_of_the_conduction_band_bottom_percent": {"Ga 4p": 42, "Pb 6p": 38, "Br 4p": 6, "Ga 4s": 1, "the rest": 13}, "shares_of_the_highest_filled_state_percent": {"Br 4p": 50, "Ga 4s": 49, "the rest": 1}, "shares_of_the_lowest_empty_state_percent": {"Ga 4p": 71, "Pb 6p": 11, "Br 4p": 2, "the rest": 15}}, "structure": {"cell": {"a": 8.578, "b": 12.343, "c": 4.413}, "sites": [["Pb", "2a", 0, 0, 0], ["Ga", "4f", 0.25, 0.25, 0.5], ["Br", "4h", 0.2458, 0, 0.5], ["Br", "4i", 0, 0.2467, 0]], "relaxed_in": "r²SCAN+rVV10", "starting_structure": "a calculated one, made by putting other elements into a structure from the Materials Project or the Crystallography Open Database and relaxing it with the learned potential PET-OMat"}, "ground_state": {"method": "r²SCAN+rVV10", "program": "our DFT code", "energy_above_hull_meV_per_atom": 124, "magnetic_order": "none"}, "notes_on_the_results": {"notes": ["Part of Pb 6p lies far down, among the s bands, which pull its lower mark down to −14.7 eV, and can pull its centre too, which comes out at −5.10 eV, so neither is given as a value.", "Part of Ga 4p lies far down, among the s bands, which pull its lower mark down to −15.6 eV, and can pull its centre too, which comes out at −5.37 eV, so neither is given as a value."]}, "run_times": {"this_property": ["Our DFT code, r²SCAN+rVV10 single point with density of states (7 atoms, 96 k-points, 832-point k-mesh for the density of states): 14 s on 16 vCPUs (Intel Xeon)."]}}